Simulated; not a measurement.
{"formula": "LuV6Sn6", "space_group": "P6/mmm", "property": "Mössbauer parameters", "of": {"nucleus": "119Sn"}, "method": {"name": "r²SCAN", "program": "dft", "known_error": "In our tests its isomer shifts missed 27 measured ones by 0.12 mm/s on average, and its splittings were typically a quarter off, and too large for tin(II)."}, "notes": ["The parameters are for atoms at rest. Velocities are for the γ ray of 23.87 keV. The splitting has the sign of eQVzz, for the excited level's tabulated quadrupole moment Q of −132 mb (Stone, IAEA, INDC(NDS)-0833, 2021). A site's number counts its element's sites in the structure's order.", "The isomer shift is against CaSnO₃ or SnO₂, from the density at the nucleus by a straight line that is fitted to the measured shifts of 27 sites. How well it ranks similar crystals hasn't been tested.", "Spin–orbit coupling is left out, which can move the gradients at and beside Lu and Sn. In our tests it moved some heavy elements' by next to nothing, and Bi's in Bi₂Se₃ by over half."], "values": {"sites": {"Sn1": {"isomer_shift_mm_per_s": 1.69, "quadrupole_splitting_mm_per_s": 1.62, "Vzz_1e21_V_per_m2": -19.6, "asymmetry": 0, "Vzz_axis": "along c"}, "Sn2": {"isomer_shift_mm_per_s": 1.91, "quadrupole_splitting_mm_per_s": 2.13, "Vzz_1e21_V_per_m2": -25.7, "asymmetry": 0, "Vzz_axis": "along c"}, "Sn3": {"isomer_shift_mm_per_s": 1.74, "quadrupole_splitting_mm_per_s": -1.16, "Vzz_1e21_V_per_m2": 14.0, "asymmetry": 0, "Vzz_axis": "along c (towards a neighbouring Lu)"}}, "mean_isomer_shift_mm_per_s": 1.78}, "structure": {"cell": {"a": 5.455, "c": 9.202}, "sites": [["Lu", "1a", 0, 0, 0], ["V", "6i", 0.5, 0, 0.248], ["Sn", "2c", "1/3", "2/3", 0], ["Sn", "2d", "1/3", "2/3", 0.5], ["Sn", "2e", 0, 0, 0.3267]], "relaxed_in": "r²SCAN", "starting_structure": "a calculated one from the Open Quantum Materials Database"}, "ground_state": {"method": "r²SCAN", "program": "dft", "energy_above_hull_meV_per_atom": 0, "magnetic_order": "none"}, "notes_on_the_results": {"notes": ["By Löwdin's projections, Sn1's valence shell holds 1.31 s and 3.09 p electrons, of which the p orbital along the axis of Vzz holds 1.16 electrons, and the two across it 0.96 each on average; Sn2's valence shell holds 1.43 s and 2.84 p electrons, of which the p orbital along the axis of Vzz holds 1.15 electrons, and the two across it 0.84 each on average; Sn3's valence shell holds 1.40 s and 3.03 p electrons, of which the p orbital along the axis of Vzz holds 0.92 electrons, and the two across it 1.05 each on average. These counts move charge from anions to cations, so they compare only between sites with like neighbours, and to about 0.03 electron. In our tests such counts followed large changes of a gradient, but not always those of about 10%. In a few test crystals an s electron was worth about +3.6 mm/s of shift, and a p electron −0.4."]}, "run_times": {"this_property": ["r²SCAN single point with electric field gradients (13 atoms, 1,008 k-points): 11 s on 16 vCPUs (AMD EPYC).", "r²SCAN single point with electric field gradients (13 atoms, 486 k-points): 33 s on 4 vCPUs (AMD EPYC).", "r²SCAN single point (13 atoms, 486 k-points): 51 s on 4 vCPUs (AMD EPYC).", "Together these used 8.5 vCPU-minutes."]}}